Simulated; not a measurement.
{"formula": "C15H16BrNO4", "space_group": "P2_1", "property": "relaxed structure and formation energy", "method": {"name": "r²SCAN+rVV10", "program": "dft", "known_error": "On molecular and organic crystals with hydrogen in our tests, none with a Hubbard U, it put 14 formation energies 0.1 eV per atom below their measured enthalpies, and made volumes 5% too small, on average. Its competing phases and elements may have used any of our builds. Put on one zero, their energies agreed within 0.13 meV per atom in nine of ten, but about one magnetic run in fifty ended in another state."}, "notes": ["The hull is built from a list of measured and predicted phases of these elements, in the same method. Most of those were relaxed by a learned potential and then loosely by DFT, which in a few left the potential's cell as it was.", "The formation energy leaves out zero-point energy, which matters with so much hydrogen.", "The cohesive energy is relative to free atoms, and not to free molecules.", "An organic compound can lie far above the hull and still keep, since its bonds change only over high barriers.", "The groups are judged by their atoms' distances, and leave out bonds to metals.", "A label such as C1 counts that element's sites, in the structure's order.", "The formation energy is relative to graphite, H₂ molecules, O₂ molecules, N₂ molecules and solid Br₂.", "Our list of phases has no other structure of this formula, so none was compared.", "In a crystal of molecules, the gap in r²SCAN+rVV10 was typically 35 to 45% narrower than by G₀W₀ in our tests."], "structure": {"cell": {"a": 5.278, "b": 10.497, "c": 12.981, "beta": 99.67}, "sites": [["C", "2a", 0.0099, 0.0002, 0.4034], ["C", "2a", 0.0002, 0.4189, 0.501], ["C", "2a", 0.0774, -0.0001, 0.5977], ["C", "2a", 0.086, 0.5132, 0.8425], ["C", "2a", 0.0873, 0.3591, 0.2657], ["C", "2a", 0.1449, 0.9218, 0.6996], ["C", "2a", 0.1252, 0.5797, 0.9364], ["C", "2a", 0.1159, 0.6067, 0.4018], ["C", "2a", 0.2514, 0.5322, 0.7714], ["C", "2a", 0.2673, 0.3569, 0.5236], ["C", "2a", 0.2949, 0.9993, 0.7892], ["C", "2a", 0.3288, 0.6651, 0.9561], ["C", "2a", 0.3688, 0.3877, 0.6361], ["C", "2a", 0.4597, 0.6146, 0.7928], ["C", "2a", 0.4989, 0.6816, 0.8863], ["H", "2a", -0.0035, 0.5665, 0.9923], ["H", "2a", 0.0738, 0.9478, 0.1758], ["H", "2a", 0.0233, 0.303, 0.1952], ["H", "2a", 0.1471, 0.845, 0.4994], ["H", "2a", 0.17, 0.0653, 0.8218], ["H", "2a", 0.1882, 0.2945, 0.3242], ["H", "2a", 0.2179, 0.7433, 0.3226], ["H", "2a", 0.2557, 0.0487, 0.5868], ["H", "2a", 0.2214, 0.4313, 0.2465], ["H", "2a", 0.272, 0.8458, 0.6801], ["H", "2a", 0.2701, 0.2545, 0.51], ["H", "2a", 0.3832, 0.9357, 0.8517], ["H", "2a", 0.3421, 0.2476, 0.096], ["H", "2a", 0.4008, 0.3998, 0.4777], ["H", "2a", 0.4468, 0.056, 0.7639], ["H", "2a", 0.4119, 0.1264, 0.2635], ["O", "2a", 0.076, 0.6792, 0.317], ["O", "2a", 0.1708, 0.0782, 0.3919], ["O", "2a", 0.2883, 0.6277, 0.475], ["O", "2a", 0.4324, 0.8507, 0.3099], ["N", "2a", 0.2017, 0.4699, 0.6727], ["Br", "2a", 0.3726, 0.7654, 0.0792]], "relaxed_in": "r²SCAN+rVV10", "before_relaxation": {"source": "a measured one from the Crystallography Open Database", "space_group": "P2_1", "cell": {"a": 5.401, "b": 10.66, "c": 13.009, "beta": 99.25}, "sites": [["C", "2a", 0.0013, 0.0002, 0.4047], ["C", "2a", 0.0105, 0.4214, 0.5003], ["C", "2a", 0.0588, 0, 0.5983], ["C", "2a", 0.0876, 0.5119, 0.8422], ["C", "2a", 0.1078, 0.3633, 0.2654], ["C", "2a", 0.1218, 0.9234, 0.6998], ["C", "2a", 0.1274, 0.5791, 0.9362], ["C", "2a", 0.1331, 0.6036, 0.4001], ["C", "2a", 0.2509, 0.5327, 0.7714], ["C", "2a", 0.2685, 0.3568, 0.5251], ["C", "2a", 0.2702, 0.999, 0.7895], ["C", "2a", 0.3193, 0.6603, 0.9558], ["C", "2a", 0.3655, 0.3884, 0.6365], ["C", "2a", 0.4497, 0.6127, 0.7932], ["C", "2a", 0.4856, 0.6789, 0.8859], ["H", "2a", 0.0186, 0.5671, 0.9859], ["H", "2a", 0.0468, 0.9538, 0.1726], ["H", "2a", 0.0551, 0.3142, 0.202], ["H", "2a", 0.1198, 0.8544, 0.5015], ["H", "2a", 0.1598, 0.0612, 0.8141], ["H", "2a", 0.1911, 0.3082, 0.3207], ["H", "2a", 0.1988, 0.7345, 0.324], ["H", "2a", 0.2181, 0.0437, 0.59], ["H", "2a", 0.2246, 0.4291, 0.2513], ["H", "2a", 0.2331, 0.8531, 0.6847], ["H", "2a", 0.2514, 0.2649, 0.5157], ["H", "2a", 0.3354, 0.9422, 0.8467], ["H", "2a", 0.3786, 0.236, 0.0984], ["H", "2a", 0.3834, 0.3888, 0.479], ["H", "2a", 0.4103, 0.0418, 0.7649], ["H", "2a", 0.4371, 0.123, 0.2551], ["O", "2a", 0.0889, 0.6781, 0.3188], ["O", "2a", 0.1578, 0.0785, 0.3914], ["O", "2a", 0.3044, 0.6221, 0.472], ["O", "2a", 0.441, 0.8513, 0.3097], ["N", "2a", 0.2025, 0.4701, 0.6732], ["Br", "2a", 0.3673, 0.7589, 0.0794]]}}, "values": {"formation_energy_eV_per_atom": -0.286, "energy_above_hull_meV_per_atom": 192, "cohesive_energy_eV_per_atom": 4.9, "band_gap_eV": 3.99, "gap_is_direct": false, "least_direct_gap_eV": 4.06, "density_g_per_cm3": 1.66, "volume_Å3_per_atom": 9.58, "magnetic_order": "none", "covalent_groups_of_non_metals_per_formula_unit": {"C15H16BrNO4": 1}, "dimensions_of_bonding": 0, "is_polar": true, "nearest_neighbours_Å": {"H–O": 1.0, "C–H": 1.08, "C–O": 1.21, "C–N": 1.37, "C–C": 1.39, "C–Br": 1.9}, "neighbours": {"C1 and C13": "1 O at 1.21 to 1.22 Å, 1 N at 1.37 to 1.40 Å and 1 C at 1.50 to 1.51 Å", "C2, C3 and C6": "1 H at 1.10 Å and 3 C at 1.51 to 1.55 Å", "C4, C7, C14 and C15": "1 H at 1.08 Å and 2 C at 1.39 Å (C–C–C 119 to 120°)", "C5 and C11": "3 H at 1.09 Å and 1 C at 1.52 to 1.53 Å", "C8": "2 O at 1.22 and 1.32 Å (122° apart) and 1 C at 1.52 Å", "C9": "2 C at 1.39 Å and 1 N at 1.42 Å", "C10": "2 H at 1.09 Å (107° apart) and 2 C at 1.50 and 1.54 Å (C–C–C 105°)", "C12": "2 C at 1.39 Å (122° apart) and 1 Br at 1.90 Å", "H1, H2, H3, H4, H5, H6, H8, H9, H10, H11, H12, H13, H14, H15 and H16": "1 C at 1.08 to 1.10 Å", "H7": "1 O at 1.00 Å, facing 1 O at 1.63 Å (O–H···O 170°)", "O1": "1 H at 1.00 Å and 1 C at 1.32 Å", "O2, O3 and O4": "1 C at 1.21 to 1.22 Å", "N": "3 C (1 at 1.37, 1 at 1.40 and 1 at 1.42 Å)", "Br": "1 C at 1.90 Å"}, "lowest_mixture_of_other_formulas": [{"formula": "C", "share_of_atoms": 0.378}, {"formula": "H2O", "space_group": "R-3", "share_of_atoms": 0.324, "formation_energy_eV_per_atom": -1.067, "structure_is_from": "the Materials Project"}, {"formula": "NH4Br", "space_group": "P-43m", "share_of_atoms": 0.162, "formation_energy_eV_per_atom": -0.6, "structure_is_from": "the Materials Project"}, {"formula": "CH4", "space_group": "I-43m", "share_of_atoms": 0.135, "formation_energy_eV_per_atom": -0.258, "structure_is_from": "the Materials Project"}], "energy_above_that_mixture_meV_per_atom": 192}, "measured": ["Measured at 100 K: a = 5.401 Å, b = 10.660 Å, c = 13.009 Å and β = 99.25° (Zhao et al., Chemical communications (Cambridge, England), 2007; COD 7101711). The relaxed volume is 4.1% smaller. In the measured cell, the relaxed fractional coordinates put every atom but H within 0.14 Å of its measured place, and every H within 0.27 Å. A measured place of H is often rough, above all where it was found with X-rays, which hardly see H and put it too near the atom that it is bonded to."], "notes_on_the_results": {"notes": ["DFT reaches this structure both by itself and after a learned potential has taken the relaxation's first steps. No distortion of lower symmetry was looked for, except any that an order of spins or orbitals brings, so the crystal may be unstable against one.", "The strongest bonds, judged by their lengths, form separate C₁₅H₁₆O₄NBr groups, and the shortest contact between those is H–O at 1.63 Å. Between atoms other than H it is O–O at 2.62 Å.", "No moments survive from a start with parallel spins.", "The band gap is indirect, from the zone-boundary point k = (0, 0, 0.5) to the zone-boundary point k = (0.5, 0, 0). The least direct gap lies at the zone-boundary point k = (0.5, 0, 0). Here k is in the reciprocal axes of the conventional cell."]}, "run_times": {"relaxation_and_ground_state": ["The learned potential PET-MAD, first guess at the structure, which DFT may not use (74 atoms): 96 s on 4 vCPUs (AMD EPYC).", "r²SCAN+rVV10 single point, 2 runs (74 atoms, 16 k-points, spin-polarised): 14 to 15 s each on 16 vCPUs (AMD EPYC).", "r²SCAN+rVV10 relaxation, 5 runs (74 atoms): from 17 s (16 k-points, 2 steps) to 45 s (12 k-points, 12 steps) on 16 vCPUs (AMD EPYC), summing to 2.5 min.", "r²SCAN+rVV10 single point with band energies, 2 runs (74 atoms, 16 k-points): 31 s (bands at 55 k-points) and 39 s (bands at 21 k-points) on 16 vCPUs.", "Together these used 73 vCPU-minutes."]}}